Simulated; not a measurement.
{"formula": "HCl", "space_group": "Cmc2_1", "property": "orbital make-up of the electronic states", "method": {"name": "r²SCAN+rVV10, with Löwdin's projections of the states", "program": "our DFT code", "known_error": "In our tests on 61 crystals, our DFT code and VASP agreed within 0.05 eV on a centre and 1 point on a share nine times in ten, but another choice of orbitals often changes a share by 10 to 60% of itself, and typically moves a centre by 0.1 eV, or by 0.3 for an early metal's d and 0.7 for a metal's p."}, "notes": ["Our DFT code projects the states on free atoms' orbitals, made orthogonal by Löwdin's method, and our own script averages over energy, so counts and shares are approximate.", "A shell's centre is the mean energy of the middle 80% of its filled states, over all its element's atoms, and its marks are the means around their 10% and 90% points. Its count includes its share of the bonds, so a formally empty shell has one too.", "Energies are from the valence-band top, and states are counted down to −12 eV, or −17 for Cl 3p. A shell may have gaps between its marks, so its centre is a mean and needn't be a level. Weight in a distant band can pull a mark far out, and the centre too.", "The shares of the highest filled and the lowest empty state are means over any states that are degenerate with them. Those within 0.3 eV can differ, since a flatter band nearby can outweigh that state.", "The rest of the states lies in shells that aren't named, such as most elements' outer s, or in no orbital, as between the atoms.", "The remaining notes are on the crystal's structure and ground state.", "In a crystal of molecules, the gap in r²SCAN+rVV10 was typically 35 to 45% narrower than by G₀W₀ in our tests."], "values": {"filled_shells": {"H 1s": {"electrons_per_atom": 0.4, "centre_eV": -4.7, "lower_mark_eV": -5.0, "upper_mark_eV": -4.1}, "Cl 3p": {"electrons_per_atom": 5.3, "centre_eV": -1.66, "lower_mark_eV": -4.8, "upper_mark_eV": -0.4}}, "shares_within_0.3_eV_of_the_valence_band_top_percent": {"Cl 3p": 100}, "shares_within_0.3_eV_of_the_conduction_band_bottom_percent": {"H 1s": 60, "Cl 3p": 15, "the rest": 26}, "shares_of_the_highest_filled_state_percent": {"Cl 3p": 100}, "shares_of_the_lowest_empty_state_percent": {"H 1s": 60, "Cl 3p": 14, "the rest": 26}}, "structure": {"cell": {"a": 5.741, "b": 4.899, "c": 5.121}, "sites": [["H", "4a", 0, 0.0632, 0], ["Cl", "4a", 0, 0.2482, 0.1835]], "relaxed_in": "r²SCAN+rVV10", "starting_structure": "a measured one from the Crystallography Open Database"}, "ground_state": {"method": "r²SCAN+rVV10", "program": "our DFT code", "energy_above_hull_meV_per_atom": 0, "magnetic_order": "none"}, "notes_on_the_results": {"notes": ["The remaining notes are on the crystal's structure and ground state.", "Its volume ends 9% smaller than in the measured structure from which it began. The calculation leaves out thermal and zero-point expansion."]}, "run_times": {"this_property": ["Our DFT code, r²SCAN+rVV10 single point with density of states (4 atoms, 245 k-points, 2,475-point k-mesh for the density of states): 15 s on 4 vCPUs (Intel Xeon)."]}}